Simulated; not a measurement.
{"formula": "MgMnSe2", "space_group": "P-4m2", "property": "band gap and magnetic moments under pressure", "method": {"name": "r²SCAN+rVV10, from cells of slightly less and more volume with the shape and atoms relaxed, at 0 K", "program": "dft", "known_error": "In our tests of r²SCAN on nine mostly stiff crystals without moments, the gap's dE/d ln V was on average 1.0 eV from the measured one and its dE/dP 7 meV per GPa, though a soft crystal's error per GPa can be many times that, and those tests say nothing of a magnet's slopes."}, "notes": ["The remaining notes are on the crystal's structure and ground state.", "Without a U, the gap in r²SCAN+rVV10 of a compound with moments on an open d shell can be several times too narrow.", "r²SCAN+rVV10 can choose the wrong magnetic order, or give one to a crystal that really has none."], "caution": "Some of these results are doubtful; see the notes after them.", "structure": {"cell": {"a": 4.152, "c": 5.878}, "sites": [["Mg", "1a", 0, 0, 0], ["Mn", "1c", 0.5, 0.5, 0.5], ["Se", "2g", 0, 0.5, 0.255]], "relaxed_in": "r²SCAN+rVV10", "starting_structure": "a calculated one, made by putting other elements into a structure from the Materials Project or the Crystallography Open Database and relaxing it with the learned potential PET-OMat"}, "values": {"gap_slope_with_pressure_meV_per_GPa": null, "gap_slope_with_log_volume_eV": null, "least_direct_gap_slope_with_log_volume_eV": null, "log_moment_slope_with_log_volume": 0.18, "hydrostatic_bulk_modulus_GPa": 52.6}, "ground_state": {"method": "r²SCAN+rVV10", "program": "dft", "energy_above_hull_meV_per_atom": 29, "band_gap_eV": 2.84, "magnetic_order": "antiferromagnetic"}, "notes_on_the_results": {"notes": ["With 2% less and more volume (steps of 0.02 in ln V), and the shape and atoms relaxed, in the same magnetic order, the pressure changes by +1.09 and −1.01 GPa, which is a bulk modulus of 52.6 GPa. Each 1% of volume changes a by 0.34% and c by 0.32%.", "The r²SCAN+rVV10 gap changes by −28 meV when squeezed and by +12 meV when stretched. Those make no single slope. The squeezed side alone gives a dE/d ln V of 1.40 eV and the stretched side 0.59, and neither counts as a result.", "The least direct gap changes by −18 meV when squeezed and by −18 meV when stretched. Those make no single slope. The squeezed side alone gives a dE/d ln V of 0.89 eV and the stretched side −0.89, and neither counts as a result.", "The integral of the spin density's size, which is 1.19 μB per atom, changes by −0.37% when squeezed and by +0.35% when stretched, so d ln m/d ln V is 0.18."]}, "run_times": {"this_property": ["r²SCAN+rVV10 relaxation in a fixed cell, 5 runs (8 atoms, 200 k-points, spin-polarised): from 7 s (1 step) to 10 s (2 steps) on 16 vCPUs (AMD EPYC), summing to 45 s.", "r²SCAN+rVV10 single point with band energies, 3 runs (8 atoms, 200 k-points, bands at 39 k-points, spin-polarised): 11 to 12 s each on 16 vCPUs (AMD EPYC), summing to 34 s.", "Together these used 21 vCPU-minutes."]}}